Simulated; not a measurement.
{"property": "binding of a point defect to a dislocation", "host": "BN", "host_structure": "zinc-blende", "dislocation": "perfect screw dislocation", "burgers_vector": "1/2⟨110⟩, 2.55 Å long", "line": "⟨110⟩", "form": "another bonding, which relaxed from the start 'shuffle set, in the middle of a six-membered ring' (rings as seen along the line)", "defect": "N vacancy", "series": ["Substitutes for N, and its vacancy, at the perfect screw dislocation (glide set) in c-BN, by defect", "N vacancy at the dislocations of c-BN, by dislocation"], "definition": "The defect's energy in the perfect crystal less that at its best place found at the core, each over the same cell without it, so that a positive value means attraction. The defect is defined by the atoms added and removed, and may take any shape. The main value has the Fermi level at the middle of each method's own gap, and on each side the charge that HSE06 makes stable there, among those found. The cores' own bands keep their filling.", "cell": "A periodic cell of 576 atoms, 10.2 Å long along the line, has two straight dislocations of opposite sign. Each lies 13 Å from the nearest other, and the cell was strained to cancel its mean stress, except along the line. They were begun undissociated, and the cell is too small for widely split partials. One dislocation takes the defect.", "method": "Plane-wave PAW DFT in our DFT code, at 0 K, with no vibrations or spin–orbit coupling. Every run has a cutoff of 330 eV (the middle of its fade, and below the program's default for many elements) and Gaussian smearing of 0.01 eV. r²SCAN relaxed the structures, at its own lattice. The values in HSE06 and a dielectric-dependent r²SCAN hybrid (22.4% exact exchange, which is 1/ε∞ in r²SCAN) are single points on those. Each supercell's energy follows our DFT code's search for lower electronic states, magnetic ones included. The reference is a perfect supercell of 576 atoms with the same length along the line. Forces are under 0.02 eV/Å, at the k-point (¼, ¼, ¼). Charged cells have Kumagai and Oba's correction, with r²SCAN's static permittivity (a mean of 6.9), and the two cells are aligned by the potential at the atoms farthest from the cores. A charge counts only where our own test finds its carriers bound to the defect, and not spread through the cell or along a core. A carrier that only a hybrid's own relaxation would trap is missed.", "search": "At the core the learned potential PET-MAD made 53 relaxations, from unlike sites and from random leaps. At each charge of the main search another learned potential relaxed 30 starts. In 80 more in all, a neighbour had filled the vacancy. DFT relaxed 17 structures: the lowest of those and some sites picked for their strain or bonding, and at other charges its own lowest and some with a bond opened. The perfect crystal was searched likewise, with 14 in DFT.", "known_errors": "This kind of calculation missed its small check against measurements. In Si, r²SCAN binds neutral O 44% and neutral B 90% more strongly than measured, and neutral Au 53% more weakly, though measurements average over sites. A weaker check of sites, mostly against images of nitride alloys, passed with 9 of 10: in eight cases in GaN, AlN and diamond (four from one experiment) r²SCAN puts the solute on the observed side of the core, as its size alone would, and in GaN it picks the dislocation that gathers more Al, but not the one that gathers more Mg. Binding energies in other hosts, and the charge levels, are unchecked. In 15 repeats, a cell with 1.8 times the atoms changed r²SCAN's binding by 0.025 eV (3%) on average, and by up to 0.08 eV (20%) for a charged dopant in GaAs. In 5, a longer line changed it by 0.016 eV (1%) on average. In 29 random cases, two searches from different seeds, one twice as wide and neither with exchanges of atoms, gave main values within 0.05 eV in 25. For a vacancy and an interstitial in SiC they differed by 0.6 and 0.7 eV (19 and 66%). In 6 cases the energy at some charge differed by over 0.1 eV, so the other charges and the levels are less sure. On 67 bindings in 14 semiconductors, r²SCAN in VASP differed by 0.024 eV (2%) on average, and at most by 0.18 eV (43%), for Cu in InP. That leaves out five in which VASP ended in another spin state, and those in which it gave no value. In 58 tests of r²SCAN, PBEsol and RPBE on small cells, these settings gave forces within 0.5% of those at 600 eV with the default cores.", "charge": {"at_the_core": 1, "in_the_perfect_crystal": 1}, "binding_energy_eV": {"r²SCAN": 2.06, "HSE06": 2.08, "dielectric-dependent r²SCAN hybrid": 2.05}, "agreement": "All find attraction. They span 0.03 eV, or 1% of their mean size.", "by_charge": {"+3": {"r²SCAN at the core": "leaves holes in a band", "r²SCAN in the perfect crystal": "4 B at 1.92 Å from the defect's middle, 0.0 μB, and metastable, as freeing carriers to a band gains 0.16 eV"}, "+2": {"r²SCAN at the core": "not calculated", "r²SCAN in the perfect crystal": "4 B at 1.80 Å from the defect's middle, 1.0 μB"}, "+1": {"r²SCAN at the core": "3 B at 1.10–1.59 Å from the defect's middle, 0.0 μB", "r²SCAN in the perfect crystal": "4 B at 1.66 Å from the defect's middle, 0.0 μB", "binding_eV": {"r²SCAN": 2.06, "HSE06": 2.08}}, "0": {"r²SCAN at the core": "3 B at 1.18–1.53 Å from the defect's middle, 1.0 μB", "r²SCAN in the perfect crystal": "4 B at 1.57–1.58 Å from the defect's middle, 1.0 μB", "binding_eV": {"r²SCAN": 3.29}}, "−1": {"r²SCAN at the core": "2 B at 0.82–1.71 Å from the defect's middle, 0.0 μB", "r²SCAN in the perfect crystal": "4 B at 1.46 Å from the defect's middle, 0.0 μB", "binding_eV": {"r²SCAN": 4.53}}, "−2": {"r²SCAN at the core": "not calculated", "r²SCAN in the perfect crystal": "1 B + 3 N at 1.27–1.68 Å from the defect's middle, 1.0 μB"}, "−3": {"r²SCAN at the core": "changes the other dislocation's bonds, probably by passing carriers to it", "r²SCAN in the perfect crystal": "1 B + 3 N at 1.55–1.68 Å from the defect's middle, 0.0 μB"}}, "charge_levels": {"about": "Transitions between the charges that count, in eV above the perfect crystal's valence edge, so with no shallow, hydrogen-like ones. HSE06 has only the charges that r²SCAN makes stable in or near its gap, at the core or in the crystal. The core's are given only within the window in which the clean core stays neutral, as judged by the clean array's bands and by opening or forming a bond to trap two carriers, with like trials of one.", "r²SCAN": {"crystal's_gap": 5.0, "in_the_perfect_crystal": {"+2/+1": 0.11, "+1/−3": 3.85}, "window": [1.66, 3.68], "at_the_core": {"+1/0": 2.73, "0/−1": 2.9}, "binding_eV_with_the_Fermi_level_at_the_window's_ends": [2.06, 3.78]}, "HSE06": {"crystal's_gap": 5.79, "in_the_perfect_crystal": {"+3/+2": 0.47, "+2/+1": 0.64, "+1/−3": 4.51}, "window": [1.71, 4.51], "at_the_core": {"+1/0": 3.35, "0/−1": 3.5}, "binding_eV_with_the_Fermi_level_at_the_window's_ends": [2.08, 4.23]}}, "by_place": {"about": "r²SCAN's binding at each unlike place that it relaxed, with the charge +1 there and in the perfect crystal.", "columns": ["x from the core's middle (Å)", "y", "the clean site's volume (% over the crystal's)", "nearest atoms", "binding (eV)"], "rows": [[0.5, -0.4, 11.2, "3 B at 1.10–1.59 Å from the defect's middle", 2.06], [1.8, 1.8, 4.9, "2 B at 1.25–1.63 Å from the defect's middle", 1.88], [2.7, -0.3, -1.1, "3 B at 1.54–1.61 Å from the defect's middle", 1.41], [-6.2, -6.5, 0.4, "4 B at 1.66–1.68 Å from the defect's middle", 0.03, "between the dislocations"]]}, "structures_in_r²SCAN": {"about": "Of the main states. Atoms are given in Å from the middle of the defect, with z along the line, and at the core y normal to {111}. The crystal's nearest neighbours are 1.56 Å apart.", "clean_core": {"period_ang": 2.55, "in_5.11_ang_of_line": {"rings_of_3_4_5_or_7_atoms": {}, "atoms_without_their_four_usual_neighbours": {"B bonded to 3 N": 2, "N bonded to 3 B": 2}}, "shortest_and_longest_bonds_ang": {"B–N": [1.35, 1.72]}, "least_and_greatest_bond_angle_deg": [99, 122]}, "at_the_core": {"ang_from_the_core's_middle": 0.7, "clean_site's_Voronoi_volume_percent_over_the_crystal's": 11.2, "clean_site's_neighbours": {"B": 3}, "electron's_potential_energy_at_the_clean_site_over_the_far_atoms'_eV": 1.32, "nearest_atoms": "3 B at 1.10–1.59 Å from the defect's middle", "ang_off_its_site": 0.0, "host_atoms_that_moved_over_0.3_bonds": 0, "moment_added_to_the_cell_muB": 0.0, "charge_correction_eV": 0.17, "atoms": ["B -0.89 0.65 0.01", "B 1.38 0.63 0.27", "B -0.09 -1.57 -0.27", "N 2.07 0.08 -1.05", "N 0.65 -1.98 1.05", "N -2.33 0.15 0.29", "N -0.95 2.16 -0.29", "N -0.02 0.00 -2.46", "N -0.01 0.02 2.47", "N -1.56 -1.95 -0.56", "N 2.12 0.08 1.45", "N 1.28 2.16 0.56", "N 0.67 -2.03 -1.46", "B 1.34 0.59 -2.30", "B -0.09 -1.46 2.30", "B -2.35 -1.42 0.57"]}, "in_the_perfect_crystal": {"nearest_atoms": "4 B at 1.66 Å from the defect's middle", "ang_off_its_site": 0.0, "host_atoms_that_moved_over_0.3_bonds": 0, "moment_added_to_the_cell_muB": 0.0, "charge_correction_eV": 0.16, "atoms": ["B -0.78 0.55 -1.35", "B 0.00 -1.66 0.00", "B -0.78 0.55 1.35", "B 1.57 0.56 0.00", "N 0.73 -2.07 1.27", "N 0.73 -2.07 -1.27", "N -1.46 -2.07 0.00", "N -2.19 0.00 -1.27", "N -2.19 0.00 1.27", "N 2.19 0.00 -1.27", "N 2.19 0.00 1.27", "N -0.73 2.07 1.27", "N -0.73 2.07 -1.27", "N 0.00 0.00 -2.53", "N 0.00 0.00 2.53", "N 1.46 2.07 0.00"]}}, "run_times": ["r²SCAN relaxation of the host alone in the dipole's cell, with a search for lower electronic states, in our DFT code (576 atoms): 15 s on one H100.", "a search of a defect's sites and shapes, with the learned potential PET-MAD, 2 runs (576 atoms): 425 to 522 s each on 16 vCPUs (AMD EPYC).", "r²SCAN relaxation of the defect in the dipole's cell, with a search for lower electronic states, in our DFT code, 17 runs (575 atoms): 15 to 78 s each on one H100.", "relaxations with a learned potential, and not DFT, 19 runs (575 atoms): 5 to 23 s each on one shared H100.", "HSE06 single point of the defect in the dipole's cell, with a search for lower electronic states, in our DFT code, 3 runs (575 atoms): 23 to 24 s each on one H100.", "HSE06 single point of the host alone in the dipole's cell, with a search for lower electronic states, in our DFT code (576 atoms): 22 s on one H100.", "r²SCAN relaxation of carriers that the clean core traps, in the dipole's cell, with a search for lower electronic states, in our DFT code, 8 runs (576 atoms): 23 to 86 s each on one H100.", "HSE06 single point of carriers that the clean core traps, in the dipole's cell, with a search for lower electronic states, in our DFT code (576 atoms): 24 s on one H100.", "dielectric-dependent r²SCAN hybrid single point of the defect in the dipole's cell, with a search for lower electronic states, in our DFT code (575 atoms): 29 s on one H100.", "dielectric-dependent r²SCAN hybrid single point of the host alone in the dipole's cell, with a search for lower electronic states, in our DFT code (576 atoms): 36 s on one H100.", "r²SCAN relaxation of the host alone in the perfect supercell, with a search for lower electronic states, in our DFT code (576 atoms): 13 s on one H100.", "r²SCAN relaxation of the defect in the perfect supercell, with a search for lower electronic states, in our DFT code, 14 runs (575 atoms): 13 to 39 s each on one H100.", "HSE06 single point of the defect in the perfect supercell, with a search for lower electronic states, in our DFT code, 4 runs (575 atoms): 22 to 25 s each on one H100.", "HSE06 single point of the host alone in the perfect supercell, with a search for lower electronic states, in our DFT code (576 atoms): 31 s on one H100.", "dielectric-dependent r²SCAN hybrid single point of the defect in the perfect supercell, with a search for lower electronic states, in our DFT code (575 atoms): 41 s on one H100.", "dielectric-dependent r²SCAN hybrid single point of the host alone in the perfect supercell, with a search for lower electronic states, in our DFT code (576 atoms): 41 s on one H100."]}